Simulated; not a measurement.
{"formula": "SrNi2Te3O8Cl2", "space_group": "P2_1/c", "property": "one free layer's structure and bands, and the energy to peel it off the crystal", "method": {"name": "r²SCAN+U+rVV10 (U = 2.4 eV on Ni), with HSE06 for the gap that is marked so", "program": "dft", "known_error": "Layers with moments or a Hubbard U are all but untested against measurement, and in our tests of r²SCAN+rVV10 on others its exfoliation energies lay within the wide scatter of measurements for three crystals and 35% under the one measurement for a fourth, the gaps of 11 monolayers were on average a fifth narrower than tunnelling spectra give on a substrate (which itself narrows them), and the ionisation energies of three dichalcogenides were within 0.15 eV of the usual values on a substrate, so that with the narrow gaps their affinities came out 0.4 to 0.6 eV too large, while wide-gap BN's ionisation energy was 1.5 eV too small. Those tests were all without HSE06."}, "notes": ["The gap is called direct or indirect in the zone of the layer's magnetic cell.", "X lies along the layer's a, and Y along its b.", "Here k is in the reciprocal vectors of the layer's cell.", "The layer's gap and levels depend on the Hubbard U, and on the program: in our tests on three such layers, two programs' gaps differed by 0.03 to 0.5 eV.", "The layer's other figures leave out spin–orbit coupling.", "The free layer keeps the order of spins that it has within the crystal, and no other was tried.", "The shortest contact between the crystal's layers is Cl–Cl.", "The layer was relaxed with about 14 Å of vacuum between its images, keeping its symmetry, and wasn't tested for distortions or unstable vibrations. Its cell is converged to about 0.3% by its stress, with any steps made between relaxations in fixed cells.", "The space group and the ground state are the bulk crystal's, as are the sizes of the errors in the later notes, though their warnings about the method hold for the layer too.", "The remaining notes are on the crystal's structure and ground state.", "In our tests on oxides of divalent Mn or Ni, the gap in r²SCAN with a U was mostly too narrow, by up to 1.8 eV.", "r²SCAN+U+rVV10 can choose the wrong magnetic order, or give one to a crystal that really has none."], "caution": "Some of these results are doubtful; see the notes after them.", "structure": {"free_layer": {"layer_group_in_its_standard_setting": "p2_111", "cell": {"a": 8.823, "b": 13.232, "gamma": 90.0}, "columns": ["element", "x", "y", "height_Å", "moment_within_its_sphere_μB"], "atoms": [["Sr", 0.5273, 0.2467, -0.539, 0.0], ["Sr", 0.5273, 0.7467, -0.539, 0.0], ["Sr", 0.0273, 0.2533, 0.539, 0.0], ["Sr", 0.0273, 0.7533, 0.539, 0.0], ["Ni", 0.9102, 0.0574, -1.309, 1.69], ["Ni", 0.9102, 0.5574, -1.309, -1.69], ["Ni", 0.2001, 0.4234, -1.206, -1.69], ["Ni", 0.2001, 0.9234, -1.206, 1.69], ["Ni", 0.7001, 0.0766, 1.206, -1.69], ["Ni", 0.7001, 0.5766, 1.206, 1.69], ["Ni", 0.4102, 0.4426, 1.309, 1.69], ["Ni", 0.4102, 0.9426, 1.309, -1.69], ["Te", 0.8813, 0.3322, -2.672, 0.0], ["Te", 0.8813, 0.8322, -2.672, 0.0], ["Te", 0.213, 0.1686, -2.429, 0.0], ["Te", 0.213, 0.6686, -2.429, 0.0], ["Te", 0.55, 0.4962, -2.127, 0.0], ["Te", 0.55, 0.9962, -2.127, 0.0], ["Te", 0.05, 0.0038, 2.127, 0.0], ["Te", 0.05, 0.5038, 2.127, 0.0], ["Te", 0.713, 0.3314, 2.429, 0.0], ["Te", 0.713, 0.8314, 2.429, 0.0], ["Te", 0.3813, 0.1678, 2.672, 0.0], ["Te", 0.3813, 0.6678, 2.672, 0.0], ["Cl", 0.8574, 0.0366, -3.65, 0.04], ["Cl", 0.8574, 0.5366, -3.65, -0.04], ["Cl", 0.2399, 0.4125, -3.534, -0.04], ["Cl", 0.2399, 0.9125, -3.534, 0.04], ["Cl", 0.7399, 0.0875, 3.534, -0.04], ["Cl", 0.7399, 0.5875, 3.534, 0.04], ["Cl", 0.3574, 0.4634, 3.65, 0.04], ["Cl", 0.3574, 0.9634, 3.65, -0.04], ["O", 0.4217, 0.1287, -2.244, 0.0], ["O", 0.4217, 0.6287, -2.244, 0.0], ["O", 0.6812, 0.3515, -2.043, 0.0], ["O", 0.6812, 0.8515, -2.043, 0.0], ["O", 0.9279, 0.2117, -1.729, 0.02], ["O", 0.9279, 0.7117, -1.729, -0.02], ["O", 0.1403, 0.0709, -1.252, 0.07], ["O", 0.1403, 0.5709, -1.252, -0.07], ["O", 0.967, 0.4063, -1.246, -0.07], ["O", 0.967, 0.9063, -1.246, 0.07], ["O", 0.2412, 0.2669, -1.094, -0.03], ["O", 0.2412, 0.7669, -1.094, 0.03], ["O", 0.6797, 0.0669, -0.94, 0.01], ["O", 0.6797, 0.5669, -0.94, -0.01], ["O", 0.4269, 0.4353, -0.805, -0.01], ["O", 0.4269, 0.9353, -0.805, 0.01], ["O", 0.9269, 0.0647, 0.805, -0.01], ["O", 0.9269, 0.5647, 0.805, 0.01], ["O", 0.1797, 0.4331, 0.94, 0.01], ["O", 0.1797, 0.9331, 0.94, -0.01], ["O", 0.7412, 0.2331, 1.094, -0.03], ["O", 0.7412, 0.7331, 1.094, 0.03], ["O", 0.467, 0.0937, 1.246, -0.07], ["O", 0.467, 0.5937, 1.246, 0.07], ["O", 0.6403, 0.4291, 1.252, 0.07], ["O", 0.6403, 0.9291, 1.252, -0.07], ["O", 0.4279, 0.2883, 1.729, 0.02], ["O", 0.4279, 0.7883, 1.729, -0.02], ["O", 0.1812, 0.1485, 2.043, 0.0], ["O", 0.1812, 0.6485, 2.043, 0.0], ["O", 0.9217, 0.3713, 2.244, 0.0], ["O", 0.9217, 0.8713, 2.244, 0.0]], "relaxed_in": "r²SCAN+U+rVV10 (U = 2.4 eV on Ni)"}, "bulk_crystal": {"cell": {"a": 6.632, "b": 8.869, "c": 19.269, "beta": 109.04}, "sites": [["Sr", "4e", 0.0179, 0.0839, 0.2783], ["Ni", "4e", 0.3164, 0.5359, 0.6802], ["Ni", "4e", 0.4176, 0.7466, 0.8178], ["Te", "4e", 0.0364, 0.227, 0.615], ["Te", "4e", 0.3, 0.0688, 0.8942], ["Te", "4e", 0.4006, 0.608, 0.1337], ["Cl", "4e", 0.2335, 0.5892, 0.5524], ["Cl", "4e", 0.4585, 0.205, 0.5519], ["O", "4e", 0.0116, 0.0357, 0.8402], ["O", "4e", 0.1022, 0.7068, 0.8145], ["O", "4e", 0.1234, 0.0214, 0.6277], ["O", "4e", 0.2857, 0.194, 0.1817], ["O", "4e", 0.3157, 0.2343, 0.3571], ["O", "4e", 0.3216, 0.7339, 0.2], ["O", "4e", 0.38, 0.523, 0.3182], ["O", "4e", 0.414, 0.5208, 0.7955]], "relaxed_in": "r²SCAN+U+rVV10 (U = 2.4 eV on Ni)", "starting_structure": "a calculated one from the Materials Project"}}, "values": {"exfoliation_energy_meV_per_Å2": 19.6, "exfoliation_energy_meV_per_atom": 36, "layer_band_gap_eV": 3.67, "layer_gap_is_direct": null, "layer_least_direct_gap_eV": 3.7, "layer_least_direct_gap_at": "a point near k = (0.46, 0.5)", "layer_band_gap_hse06_eV": 4.49, "layer_band_gap_with_spin_orbit_eV": 3.6, "layer_ionisation_energy_eV": 6.9, "layer_electron_affinity_eV": 3.23, "layer_magnetic_order": "antiferromagnetic", "layer_thickness_between_outermost_nuclei_Å": 7.3, "layer_strain_when_freed_percent": {"least": -0.5, "greatest": -0.2}, "layer_spacing_in_the_crystal_Å": 9.11, "shortest_contact_between_layers_Å": 3.48}, "ground_state": {"method": "r²SCAN+U+rVV10", "program": "dft", "energy_above_hull_meV_per_atom": 0, "magnetic_order": "antiferromagnetic"}, "notes_on_the_results": {"notes": ["The layer's gap comes out indirect, with its valence top at a point near k = (0.46, 0.5) and its conduction bottom at X, but by under 0.1 eV, too little for the method to settle.", "In HSE06, by the DFT code, at the same positions and without spin–orbit coupling, the layer's gap is 4.49 eV. The crystal's gap in HSE06 is 4.28 eV.", "In the DFT code's r²SCAN+U+rVV10, the layer's gap is 3.60 eV with spin–orbit coupling and 3.67 eV without. The run with the coupling was started with the spins along the layer's normal.", "The cell given is the layer's magnetic one, with 2 times the area of its chemical cell."]}, "run_times": {"this_property": ["r²SCAN+U+rVV10 single point, 15 runs (spin-polarised): from 46 s (64 atoms, 6 k-points, cell with vacuum) to 4.2 min (128 atoms, 12 k-points) on 16 vCPUs (Intel Xeon), summing to 39 min.", "r²SCAN+U+rVV10 relaxation in a fixed cell, 4 runs (64 atoms, 6 k-points, spin-polarised, cell with vacuum): from 1.9 min to 3.8 min (both of those: 7 steps) on 16 vCPUs (Intel Xeon), summing to 9.7 min.", "r²SCAN+U+rVV10 single point with band energies, 11 runs (64 atoms, spin-polarised, cell with vacuum): from 2.5 min (4 k-points, bands at 14 k-points) to 23 min (6 k-points, bands at 59 k-points) on 16 vCPUs (Intel Xeon), summing to 2.3 h.", "HSE06 single point with band energies, 2 runs (4 k-points, spin-polarised): 5.1 min (128 atoms, bands at 1 k-point) and 12 min (64 atoms, bands at 3 k-points, cell with vacuum) on 32 vCPUs (Intel Xeon).", "r²SCAN+U+rVV10+SOC single point with band energies (64 atoms, 4 k-points, bands at 14 k-points, cell with vacuum): 13 min on 16 vCPUs (Intel Xeon).", "Together these used 63 vCPU-hours."]}}